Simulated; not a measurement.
{"step": "CH2CHC(O)CHCCC* → CH2CC(O)CHCCC* + H*", "face": "Ir(211)", "about": "Part of a network of reactions for the thermal atomic layer deposition of Ir on itself. The slab was cut from the crystal at rev-vdW-DF2's lattice (a = 3.859 Å), and is 8.5 Å thick, with its lowest 50% of atoms held. It has (111) terraces three atoms wide, between (100) steps. In rev-vdW-DF2's tests of this slab with Cl, CO and an adatom, a finer k-mesh than the energies' moved an energy of adsorption by up to 0.008 eV (0.4%), a wider cell (where the site was the same) by 0.009 eV (0.5%), and more held layers by 0.02 eV (1.2%), where the percentages are of those energies' mean size.", "method": "Plane-wave PAW DFT in our DFT code. rev-vdW-DF2 made the structures and vibrations, from starts that learned potentials proposed, and r²SCAN+rVV10, optB88-vdW and RPBE are single points on those structures. optB88-vdW is close kin to rev-vdW-DF2, so their agreement shows little, and RPBE has no dispersion, so it binds large fragments too weakly. A star marks what is adsorbed. Each fragment is alone in its cell on a clean face, where a film that grows is crowded and rough. Energies are electronic, with no zero-point energy unless they say so. The slab is Ir72, with its lowest 36 atoms held, in a cell of 1.09 nm² by 25 Å, with a dipole correction. Its k-mesh is 2×2 shifted for structures and 3×3 shifted for energies, which are extrapolated from a Gaussian smearing of 0.2 eV. Each energy had a search for lower electronic states. rev-vdW-DF2's also tested for a magnet, and the other methods have spin only where it found one. Wavenumbers are with the slab held still, so by the reduced mass the stretch of a bond to one of its atoms is too low, by up to about half where that atom is much the lighter. Reactants and products are each at their lowest found, and apart, from runs that aren't among those timed here. Atoms count as bonded within 1.22 times the sum of their covalent radii plus 0.1 Å, and hollows of different stacking aren't told apart.", "search": "The learned potential PET-MAD began 18 scans and 40 guesses with the bonds half made, and refined the lowest, which it also tried at 24 other places. Another learned potential climbed from 32 copies of the lowest tops. A second search began from a low pose of CH2CHC(O)CHCCC* that DFT had relaxed, and DFT also tried pulling that apart. DFT tried 2 of the lowest paths, and a lower one may exist. Moves between sites and conformers are taken to be faster than the step. One calculator jumped between all these structures, which is the likely cause of any warning on its trajectory's energy.", "known_errors": ["Against 15 barriers of small molecules on Ru, Rh, Ir and NiAl, derived from measurements (three are those of functionals that match molecular beams, one of them RPBE), the mean absolute error was 0.41 eV (46% of the mean size) in rev-vdW-DF2, 0.50 (55%) in r²SCAN+rVV10, 0.35 (39%) in optB88-vdW and 0.16 (18%) in RPBE. On average rev-vdW-DF2 put the 7 from the gas 0.56 eV (77%) too low, the 5 splittings on the surface 0.29 eV (31%) too low and the 3 recombinations 0.28 eV (22%) too high. In rev-vdW-DF2, 29 differences between them of over 0.2 eV (0.87 on average) were 58% off, and 86% had the right sign. So rev-vdW-DF2 missed our pass mark (0.2 eV and 25%, with differences under 50% off and 85% right in sign). RPBE met it. Trends between faces are barely tested. No measured case had a halogen, a precursor or a large ligand, or was on Mo or a silicide.", "A random 162 steps were searched again on PET-MAD alone, about three times as hard and from another seed. In rev-vdW-DF2 its top was over 0.1 eV lower (about 14% of a typical barrier) in 24, and that much higher in 11. Only 10 of the lower ones were converged saddles that lead to the products, and those were at most 0.5 eV lower.", "As a test of the program alone, VASP made r²SCAN+rVV10 single points on the same structures for 1099 steps of smaller fragments without spin. Its barriers differed from our DFT code's by a mean 0.004 eV (0.6% of their mean size), and by at most 0.03."], "outcome": "The top is a saddle that was converged on DFT's forces, with a negative curvature along its mode. DFT relaxations from its two sides gave the structures before and after it. Those could stop at 0.05 eV/Å, so either may be a shelf and no true minimum.", "top_above_the_reactants_eV": {"rev-vdW-DF2": 0.78, "r²SCAN+rVV10": 0.87, "optB88-vdW": 0.82, "RPBE": 0.58, "range": "0.29 eV, 38% of their mean size (0.09 eV without RPBE)"}, "reaction_energy_eV": {"rev-vdW-DF2": 0.08, "r²SCAN+rVV10": 0.12, "optB88-vdW": 0.1, "RPBE": -0.12, "range": "0.24 eV, 229% of their mean size (0.04 eV without RPBE)", "signs": "differ, but only by RPBE's"}, "rates": {"about": "By transition-state theory, at kT/h over the highest in free energy of the top and the two sides, with no tunnelling, diffusion or count of equivalent paths. Where two fragments meet, a constant is per site, and is to be multiplied by both coverages. The adsorbate's atoms vibrate harmonically on a rigid slab, with imaginary modes and those under 50 cm⁻¹ raised to that, which understates the entropy of what is loosely bound.", "°C": [200, 300, 400], "forward": {"rev-vdW-DF2_zero_point_change_to_the_top_eV": -0.15, "rev-vdW-DF2_prefactor_over_the_top_at_300_°C_per_s": "2.2e+13", "log10_rate_constant_per_s": {"rev-vdW-DF2": [6.6, 7.9, 8.8], "r²SCAN+rVV10": [5.6, 7.1, 8.1], "optB88-vdW": [6.1, 7.5, 8.4], "RPBE": [8.7, 9.6, 10.2], "range": [3.1, 2.5, 2.1], "range_without_RPBE": [1.0, 0.8, 0.7]}}, "backward": {"rev-vdW-DF2_zero_point_change_to_the_top_eV": -0.01, "rev-vdW-DF2_prefactor_over_the_top_at_300_°C_per_s": "7.5e+12", "log10_rate_constant_per_s": {"rev-vdW-DF2": [5.5, 6.8, 7.7], "r²SCAN+rVV10": [4.9, 6.3, 7.3], "optB88-vdW": [5.3, 6.6, 7.6], "RPBE": [5.4, 6.8, 7.7], "range": [0.6, 0.5, 0.4], "range_without_RPBE": [0.6, 0.5, 0.4]}}}, "in_rev-vdW-DF2": {"apart": {"CH2CHC(O)CHCCC*": "C to 2 Ir (×2); C to 1 Ir (×4); O to 1 Ir", "CH2CC(O)CHCCC*": "C to 2 Ir (×4); C to 1 Ir (×2)", "H*": "H to 2 Ir"}, "along_the_path": {"before": {"eV_against_the_top_on_the_structures_mesh": -0.06, "parting_C8–H9_Å": 1.2, "bonded": "C to 2 Ir (×4); C to 1 Ir (×2); H to 1 Ir"}, "top": {"eV_against_the_top_on_the_structures_mesh": 0.0, "parting_C8–H9_Å": 1.44, "bonded": "C to 2 Ir (×4); C to 1 Ir (×2); H to 1 Ir"}, "after": {"eV_against_the_top_on_the_structures_mesh": -0.63, "parting_C8–H9_Å": 2.85, "bonded": "C to 2 Ir (×4); C to 1 Ir (×2); H to 2 Ir"}}, "at_the_top": {"bonds_to_the_slab_Å": {"C1–Ir(s)": [1.95, 2.01], "C2–Ir(s)": [2.06, 2.37], "C3–Ir(s)": [2.04, 2.27], "C4–Ir(s)": [2.23], "C8–Ir(s)": [2.13, 2.13], "H9–Ir(s)": [1.68], "C10–Ir(s)": [2.15]}, "own_bonds_Å": {"C1–C2": 1.41, "C2–C3": 1.41, "C3–C4": 1.42, "C4–C6": 1.5, "C6–O7": 1.22, "C6–C8": 1.51, "C8–C10": 1.44}, "bader_charge_e": -0.85, "bader_charges_e": {"C1": -0.28, "C2": -0.22, "C3": -0.16, "C4": -0.07, "C6": 1.0, "O7": -1.06, "C8": -0.25, "C10": -0.08}, "work_function_eV": {"clean": 5.53, "with_it": 5.63}, "d_band_centre_of_the_bonded_atoms_when_clean_eV": -2.05, "largest_move_of_a_slab_atom_Å": 0.19, "wavenumbers_cm-1": "673i 67 130 188 234 240 280 317 361 394 410 441 463 503 524 581 614 665 702 751 785 877 926 943 1047 1091 1180 1241 1294 1414 1444 1647 1873 3009 3022 3110", "structure_Å": "C1 0.00 0.00 0.78; C2 1.23 0.60 0.47; C3 2.46 1.19 0.87; C4 3.58 0.65 1.55; H5 3.42 -0.36 1.96; C6 4.65 1.36 2.34; O7 4.94 0.96 3.45; C8 5.44 2.47 1.67; H9 4.82 3.76 1.70; C10 6.83 2.63 2.02; H11 7.30 3.60 1.90; H12 7.23 1.98 2.80; Ir(s) -1.83 -0.02 0.09; Ir(s) 0.23 -1.86 0.06; Ir(s) 1.66 -0.05 -1.43; Ir(s) 2.00 2.60 -0.54; Ir(s) 4.13 0.77 -0.60; Ir(s) 4.47 3.49 0.07; Ir(s) 6.63 1.65 0.11"}}, "run_times": ["a search for a fragment's poses with the learned potential PET-MAD (84 atoms): 1,375 s on 16 vCPUs (Intel Xeon).", "a search for a step's saddles with the learned potential PET-MAD, 2 runs (84 atoms): 1,155 to 1,940 s each on 16 vCPUs (AMD EPYC, Intel Xeon).", "rev-vdW-DF2 search for a saddle and its ends in our DFT code, with the learned potential PET-MAD choosing the steps, 4 runs (84 atoms): 386 to 11,487 s each on 16 vCPUs (AMD EPYC, Intel Xeon).", "rev-vdW-DF2 relaxation of a slab in our DFT code (72 atoms): 37 s on 16 vCPUs (AMD EPYC).", "rev-vdW-DF2 single point on a slab in our DFT code, with a search for lower electronic states, 3 runs (72 to 84 atoms): 23 to 1,012 s each on 16 vCPUs (AMD EPYC, Intel Xeon).", "r²SCAN+rVV10 single point on a slab in our DFT code, with a search for lower electronic states, 2 runs (72 to 84 atoms): 120 to 499 s each on 16 vCPUs (AMD EPYC, Intel Xeon).", "optB88-vdW single point on a slab in our DFT code, with a search for lower electronic states, 2 runs (72 to 84 atoms): 48 to 64 s each on 16 vCPUs (AMD EPYC).", "RPBE single point on a slab in our DFT code, with a search for lower electronic states, 2 runs (72 to 84 atoms): 37 to 80 s each on 16 vCPUs (AMD EPYC, Intel Xeon).", "searches for saddles and their ends with a learned potential, and not DFT (84 atoms): 26 s on one shared H100.", "rev-vdW-DF2 force constants of an adsorbate by finite differences in our DFT code, 2 runs (84 atoms): 633 to 2,237 s each on 16 vCPUs (AMD EPYC, Intel Xeon)."]}